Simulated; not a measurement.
{"formula": "Cr2GaC", "space_group": "P6_3/mmc", "property": "the elastic constants, and the bulk, shear and Young's moduli", "method": {"name": "small strains, starting from the crystal as relaxed in OFR2", "program": "VASP 6.6.1", "run_in": "OFR2", "as_run": ["VASP strained the relaxed crystal, in OFR2."], "in_general": "The cell is strained slightly along each independent direction, its atoms are relaxed, and the elastic constants are read from the stresses, in the ground state's own method and magnetic order. The moduli are Hill's means for a dense polycrystal at 0 K. They say how a perfect crystal gives at first, and nothing of when it yields or breaks. Our DFT code, VASP or ABINIT gives the forces and stresses, and our own scripts fit the constants to them. Outside our DFT code they also relax the atoms, and they correct VASP's stress for its cutoff."}, "notes": ["VASP strained the relaxed crystal, in OFR2."], "values": {"bulk_modulus_in_GPa": null, "shear_modulus_in_GPa": null, "Young's_modulus_in_GPa": null}, "structure": {"cell": {"a": 2.847, "c": 12.352}, "sites": [["Cr", "4f", "1/3", "2/3", 0.5857], ["Ga", "2c", "1/3", "2/3", 0.25], ["C", "2a", 0, 0, 0]], "relaxed_in": "OFR2", "starting_structure": "a calculated one from the Materials Project"}, "notes_on_the_results": {"notes": ["Stiffness: no result. This state's structure is not its own minimum, so it has no elastic constants."]}}